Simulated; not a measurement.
{"formula": "C14H18O2", "space_group": "P-1", "property": "electric field gradients and quadrupole couplings", "method": {"name": "r²SCAN+rVV10", "program": "dft", "known_error": "In our tests on 74 crystals, 83 quadrupole couplings of various elements lay typically 10% from the measured ones, and within 25% four times in five, though small ones can be far off."}, "notes": ["The gradients are for atoms at rest. Vzz is the tensor's principal value of largest size. A coupling is the size of eQVzz/h, for the isotope's tabulated quadrupole moment Q (Stone, IAEA, INDC(NDS)-0833, 2021). A site's number counts its element's sites in the structure's order.", "Our tests had no ²H. Where water or a CH₃, NH₃ or NH₄ group turns, a measured coupling is an average, and can be far smaller.", "The remaining notes are on the crystal's structure and ground state.", "In a crystal of molecules, the gap in r²SCAN+rVV10 was typically 35 to 45% narrower than by G₀W₀ in our tests."], "caution": "Some of these results are doubtful; see the notes after them.", "values": {"sites": {"C1": {"Vzz_1e21_V_per_m2": 0.55, "asymmetry": 0.79}, "C2": {"Vzz_1e21_V_per_m2": 2.66, "asymmetry": 0.59}, "C3": {"Vzz_1e21_V_per_m2": 4.75, "asymmetry": 0.25}, "C4": {"Vzz_1e21_V_per_m2": 0.59, "asymmetry": 0.35}, "C5": {"Vzz_1e21_V_per_m2": 2.44, "asymmetry": 0.68}, "C6": {"Vzz_1e21_V_per_m2": -0.91, "asymmetry": 0.27}, "C7": {"Vzz_1e21_V_per_m2": 0.38, "asymmetry": 0.52}, "C8": {"Vzz_1e21_V_per_m2": -0.26, "asymmetry": 0.91}, "C9": {"Vzz_1e21_V_per_m2": 5.41, "asymmetry": 0.1}, "C10": {"Vzz_1e21_V_per_m2": 2.25, "asymmetry": 0.64}, "C11": {"Vzz_1e21_V_per_m2": 0.67, "asymmetry": 0.55}, "C12": {"Vzz_1e21_V_per_m2": -0.5, "asymmetry": 0.93}, "C13": {"Vzz_1e21_V_per_m2": 0.92, "asymmetry": 0.32}, "C14": {"Vzz_1e21_V_per_m2": 5.1, "asymmetry": 0.22}, "H1": {"Vzz_1e21_V_per_m2": 2.7, "asymmetry": 0.01, "isotope": "2H", "quadrupole_coupling_size_MHz": 0.187, "highest_NQR_line_MHz": 0.14}, "H2": {"Vzz_1e21_V_per_m2": 2.79, "asymmetry": 0.02, "isotope": "2H", "quadrupole_coupling_size_MHz": 0.193, "highest_NQR_line_MHz": 0.145}, "H3": {"Vzz_1e21_V_per_m2": 2.58, "asymmetry": 0.02, "isotope": "2H", "quadrupole_coupling_size_MHz": 0.178, "highest_NQR_line_MHz": 0.135}, "H4": {"Vzz_1e21_V_per_m2": 2.86, "asymmetry": 0.06, "isotope": "2H", "quadrupole_coupling_size_MHz": 0.198, "highest_NQR_line_MHz": 0.151}, "H5": {"Vzz_1e21_V_per_m2": 2.66, "asymmetry": 0.01, "isotope": "2H", "quadrupole_coupling_size_MHz": 0.184, "highest_NQR_line_MHz": 0.138}, "H6": {"Vzz_1e21_V_per_m2": 2.85, "asymmetry": 0.02, "isotope": "2H", "quadrupole_coupling_size_MHz": 0.197, "highest_NQR_line_MHz": 0.149}, "H7": {"Vzz_1e21_V_per_m2": 2.66, "asymmetry": 0.07, "isotope": "2H", "quadrupole_coupling_size_MHz": 0.184, "highest_NQR_line_MHz": 0.141}, "H8": {"Vzz_1e21_V_per_m2": 2.83, "asymmetry": 0.04, "isotope": "2H", "quadrupole_coupling_size_MHz": 0.195, "highest_NQR_line_MHz": 0.149}, "H9": {"Vzz_1e21_V_per_m2": 2.9, "asymmetry": 0.06, "isotope": "2H", "quadrupole_coupling_size_MHz": 0.2, "highest_NQR_line_MHz": 0.153}, "H10": {"Vzz_1e21_V_per_m2": 2.72, "asymmetry": 0.03, "isotope": "2H", "quadrupole_coupling_size_MHz": 0.188, "highest_NQR_line_MHz": 0.142}, "H11": {"Vzz_1e21_V_per_m2": 2.72, "asymmetry": 0.03, "isotope": "2H", "quadrupole_coupling_size_MHz": 0.188, "highest_NQR_line_MHz": 0.143}, "H12": {"Vzz_1e21_V_per_m2": 2.73, "asymmetry": 0.02, "isotope": "2H", "quadrupole_coupling_size_MHz": 0.188, "highest_NQR_line_MHz": 0.142}, "H13": {"Vzz_1e21_V_per_m2": 2.83, "asymmetry": 0.04, "isotope": "2H", "quadrupole_coupling_size_MHz": 0.195, "highest_NQR_line_MHz": 0.148}, "H14": {"Vzz_1e21_V_per_m2": 2.68, "asymmetry": 0.04, "isotope": "2H", "quadrupole_coupling_size_MHz": 0.185, "highest_NQR_line_MHz": 0.141}, "H15": {"Vzz_1e21_V_per_m2": 2.84, "asymmetry": 0.04, "isotope": "2H", "quadrupole_coupling_size_MHz": 0.196, "highest_NQR_line_MHz": 0.149}, "H16": {"Vzz_1e21_V_per_m2": 2.9, "asymmetry": 0.05, "isotope": "2H", "quadrupole_coupling_size_MHz": 0.2, "highest_NQR_line_MHz": 0.152}, "H17": {"Vzz_1e21_V_per_m2": 2.65, "asymmetry": 0.05, "isotope": "2H", "quadrupole_coupling_size_MHz": 0.183, "highest_NQR_line_MHz": 0.139}, "H18": {"Vzz_1e21_V_per_m2": 2.81, "asymmetry": 0.02, "isotope": "2H", "quadrupole_coupling_size_MHz": 0.194, "highest_NQR_line_MHz": 0.147}, "O1": {"Vzz_1e21_V_per_m2": -18.1, "asymmetry": 0.32, "Vzz_axis": "at 89° to its shortest bond (to C)", "isotope": "17O", "quadrupole_coupling_size_MHz": 11.2, "highest_NQR_line_MHz": 3.3}, "O2": {"Vzz_1e21_V_per_m2": -17.7, "asymmetry": 0.22, "Vzz_axis": "at 89° to its shortest bond (to C)", "isotope": "17O", "quadrupole_coupling_size_MHz": 10.9, "highest_NQR_line_MHz": 3.25}}}, "structure": {"cell": {"a": 6.433, "b": 8.248, "c": 11.695, "alpha": 101.41, "beta": 97.14, "gamma": 111.36}, "sites": [["C", "2i", 0.0053, 0.3135, 0.2222], ["C", "2i", 0.0155, 0.2473, 0.9758], ["C", "2i", 0.1204, 0.1966, 0.2548], ["C", "2i", 0.1639, 0.8409, 0.5133], ["C", "2i", 0.18, 0.8393, 0.9941], ["C", "2i", 0.17, 0.4686, 0.1818], ["C", "2i", 0.2184, 0.7952, 0.8704], ["C", "2i", 0.2177, 0.3981, 0.0603], ["C", "2i", 0.2419, 0.7927, 0.4003], ["C", "2i", 0.3475, 0.2573, 0.2933], ["C", "2i", 0.3511, 0.6582, 0.3977], ["C", "2i", 0.3944, 0.5745, 0.2775], ["C", "2i", 0.4303, 0.2802, 0.7649], ["C", "2i", 0.4996, 0.4447, 0.309], ["H", "2i", 0.0114, 0.2578, 0.4988], ["H", "2i", 0.0155, 0.0569, 0.2495], ["H", "2i", 0.0417, 0.6285, 0.6972], ["H", "2i", 0.0309, 0.2084, 0.8841], ["H", "2i", 0.088, 0.5615, 0.1709], ["H", "2i", 0.1616, 0.9746, 0.5264], ["H", "2i", 0.2518, 0.5554, 0.439], ["H", "2i", 0.2667, 0.8318, 0.5913], ["H", "2i", 0.3191, 0.9461, 0.0619], ["H", "2i", 0.279, 0.5101, 0.0189], ["H", "2i", 0.3122, 0.9193, 0.8459], ["H", "2i", 0.3283, 0.7199, 0.8664], ["H", "2i", 0.2751, 0.206, 0.6953], ["H", "2i", 0.3587, 0.3531, 0.0718], ["H", "2i", 0.3809, 0.3408, 0.8428], ["H", "2i", 0.4237, 0.1675, 0.3165], ["H", "2i", 0.5158, 0.7297, 0.4623], ["H", "2i", 0.4975, 0.8127, 0.2118], ["O", "2i", 0.2165, 0.8591, 0.3183], ["O", "2i", 0.2951, 0.4997, 0.6477]], "relaxed_in": "r²SCAN+rVV10", "starting_structure": "a measured one from the Crystallography Open Database"}, "ground_state": {"method": "r²SCAN+rVV10", "program": "dft", "energy_above_hull_meV_per_atom": 159, "magnetic_order": "none"}, "notes_on_the_results": {"notes": ["By Löwdin's projections, O1's p orbital along the axis of Vzz holds 1.85 electrons, and the two across it 1.44 each on average; O2's p orbital along the axis of Vzz holds 1.86 electrons, and the two across it 1.45 each on average. These counts move charge from anions to cations, so they compare only between sites with like neighbours, and to about 0.03 electron. In our tests such counts followed large changes of a gradient, but not always those of about 10%.", "Where the asymmetry is near 1, Vzz's sign and axis say little.", "The remaining notes are on the crystal's structure and ground state.", "Its volume ends 9% smaller than in the measured structure from which it began. The calculation leaves out thermal and zero-point expansion."]}, "run_times": {"this_property": ["r²SCAN+rVV10 single point with electric field gradients (68 atoms, 80 k-points): 26 s on 16 vCPUs (AMD EPYC).", "r²SCAN+rVV10 single point (68 atoms, 80 k-points): 34 s on 16 vCPUs (AMD EPYC).", "Together these used 16 vCPU-minutes."]}}